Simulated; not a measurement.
{"material": "amorphous Zr₀.₉Sr₀.₁O₁.₉ on 4H-SiC", "family": "amorphous insulators on GaN and silicon carbide", "design": {"channel": "4H-SiC", "host": "Zr", "guest": "Sr", "share": 0.1, "nitrogen": 0}, "what": "one periodic stack of amorphous Zr₀.₉Sr₀.₁O₁.₉ and 4H-SiC(0001), with two interfaces", "formula": "Sr3Zr29C120H24O73Si120", "method": "Quenched from the melt with the learned potential PET-MAD, and partly relaxed in r²SCAN with the channel's inner planes held. The barriers use this stack's line-up, HSE06 edges for the channel, and dielectric-dependent PBE0 edges for the vibrating glass. The channel is two mirrored halves, whose backs are capped with hydrogen and face each other across a gap.", "check_against_measurements": {"summary": "Barriers for holes were compared with 18 photoemission values from three groups, mostly of simple oxides on GaN. A change of insulator within one group's values was 0.63 eV off, against 1.03 eV for predicting no change, but among the metal oxides alone it was hardly better than predicting no change. Barriers for electrons failed the same check (1.6 eV off, no better than no change), and oxynitrides, the interface's own dipole and the other properties are unchecked.", "properties": {"barrier for holes": {"bar": "missed, with an error in a change of 0.63 eV, where 0.5 was allowed and predicting no change gives 1.03", "least_change_taken_as_resolved": "0.65 eV"}}, "failed": {"barrier for electrons": "an error in a change of 1.63 eV, against a bar of 0.50 and 1.60 for predicting no change"}}, "known_limit": "Against 12 measured cases on GaN and SiC, ten of this method's conduction edges were within about 0.8 eV, as often high as low. MgO's was about 3 eV too low, and that of an oxide of Al and Ti 1.5 eV too high. So a change in the barrier for electrons between insulators was no better than predicting none.", "caveats": ["By our own rule, a cell is partly crystallised if its cations' strongest Bragg peak is over half a perfect crystal's. Glassy ones have 0.15 to 0.4 of it, and some lie between.", "The hybrid's gaps of these glasses can miss those of real films by about 2 eV either way. Silica's is 9.9 eV against a measured 8.9 (Afanas'ev and Stesmans, 2000), and MgO's barriers on GaN are 2.3 eV for holes and 0.1 for electrons, against a measured 1.2 and 2.8 (Supardan and colleagues, 2019)."], "quench_ps": 13.8, "partly_crystallised": false, "strongest_bragg_peak_of_the_cations": 0.293, "barriers_ev": {"electrons": 0.169, "holes": 2.268}, "r2scan_gap_at_one_k_point_ev": 2.914, "largest_force_left_ev_angstrom": 0.046, "structure_from_learned_potential": {"lattice_angstrom": [[9.228, 5.328, 0.0], [-9.228, 5.328, 0.0], [0.0, 0.0, 44.216]], "sites_fractional": [["Si", 0.9983, 0.5035, 0.6185], ["Si", 0.1716, 0.8343, 0.6188], ["Si", 0.0011, 0.9972, 0.6203], ["Si", 0.16, 0.3318, 0.6205], ["Si", 0.3293, 0.6662, 0.6206], ["Si", 0.331, 0.1695, 0.6201], ["Si", 0.496, 0.4993, 0.6215], ["Si", 0.6605, 0.8336, 0.6206], ["Si", 0.5016, 0.0076, 0.6184], ["Si", 0.6665, 0.3371, 0.6197], ["Si", 0.8295, 0.6686, 0.621], ["Si", 0.8283, 0.1706, 0.6199], ["C", 0.1671, 0.6675, 0.6048], ["C", 0.3335, 0.0046, 0.6051], ["C", 0.1635, 0.1671, 0.6059], ["C", 0.33, 0.4993, 0.607], ["C", 0.4961, 0.8349, 0.6061], ["C", 0.4981, 0.3355, 0.6063], ["C", 0.6622, 0.6671, 0.6064], ["C", 0.8321, 0.0006, 0.6076], ["C", 0.6658, 0.1712, 0.6044], ["C", 0.8315, 0.5039, 0.6058], ["C", 0.0001, 0.8315, 0.6061], ["C", 0.9968, 0.3344, 0.6054], ["Si", 0.1671, 0.6668, 0.5625], ["Si", 0.3334, 0.0011, 0.5626], ["Si", 0.166, 0.1667, 0.5631], ["Si", 0.3329, 0.4999, 0.5635], ["Si", 0.4991, 0.8332, 0.5631], ["Si", 0.4996, 0.3338, 0.5632], ["Si", 0.6656, 0.6664, 0.5634], ["Si", 0.8332, 0.0, 0.5636], ["Si", 0.6667, 0.1677, 0.5624], ["Si", 0.8329, 0.5009, 0.563], ["Si", 0.9998, 0.8326, 0.5631], ["Si", 0.9994, 0.3333, 0.5629], ["C", 0.1667, 0.5, 0.5487], ["C", 0.3333, 0.8333, 0.5487], ["C", 0.1667, 1.0, 0.5487], ["C", 0.3333, 0.3333, 0.5487], ["C", 0.5, 0.6667, 0.5487], ["C", 0.5, 0.1667, 0.5487], ["C", 0.6667, 0.5, 0.5487], ["C", 0.8333, 0.8333, 0.5487], ["C", 0.6667, 1.0, 0.5487], ["C", 0.8333, 0.3333, 0.5487], ["C", 0.0, 0.6667, 0.5487], ["C", 0.0, 0.1667, 0.5487], ["Si", 0.1667, 0.5, 0.5059], ["Si", 0.3333, 0.8333, 0.5059], ["Si", 0.1667, 1.0, 0.5059], ["Si", 0.3333, 0.3333, 0.5059], ["Si", 0.5, 0.6667, 0.5059], ["Si", 0.5, 0.1667, 0.5059], ["Si", 0.6667, 0.5, 0.5059], ["Si", 0.8333, 0.8333, 0.5059], ["Si", 0.6667, 1.0, 0.5059], ["Si", 0.8333, 0.3333, 0.5059], ["Si", 0.0, 0.6667, 0.5059], ["Si", 0.0, 0.1667, 0.5059], ["C", 0.1667, 0.6667, 0.4916], ["C", 0.3333, 0.0, 0.4916], ["C", 0.1667, 0.1667, 0.4916], ["C", 0.3333, 0.5, 0.4916], ["C", 0.5, 0.8333, 0.4916], ["C", 0.5, 0.3333, 0.4916], ["C", 0.6667, 0.6667, 0.4916], ["C", 0.8333, 0.0, 0.4916], ["C", 0.6667, 0.1667, 0.4916], ["C", 0.8333, 0.5, 0.4916], ["C", 0.0, 0.8333, 0.4916], ["C", 0.0, 0.3333, 0.4916], ["Si", 0.1667, 0.6667, 0.4489], ["Si", 0.3333, 0.0, 0.4489], ["Si", 0.1667, 0.1667, 0.4489], ["Si", 0.3333, 0.5, 0.4489], ["Si", 0.5, 0.8333, 0.4489], ["Si", 0.5, 0.3333, 0.4489], ["Si", 0.6667, 0.6667, 0.4489], ["Si", 0.8333, 0.0, 0.4489], ["Si", 0.6667, 0.1667, 0.4489], ["Si", 0.8333, 0.5, 0.4489], ["Si", 0.0, 0.8333, 0.4489], ["Si", 0.0, 0.3333, 0.4489], ["C", 1.0, 0.5, 0.4348], ["C", 0.1667, 0.8333, 0.4348], ["C", 0.0, 0.0, 0.4348], ["C", 0.1667, 0.3333, 0.4348], ["C", 0.3333, 0.6667, 0.4348], ["C", 0.3333, 0.1667, 0.4348], ["C", 0.5, 0.5, 0.4348], ["C", 0.6667, 0.8333, 0.4348], ["C", 0.5, 1.0, 0.4348], ["C", 0.6667, 0.3333, 0.4348], ["C", 0.8333, 0.6667, 0.4348], ["C", 0.8333, 0.1667, 0.4348], ["Si", 1.0, 0.5, 0.392], ["Si", 0.1667, 0.8333, 0.392], ["Si", 0.0, 0.0, 0.392], ["Si", 0.1667, 0.3333, 0.392], ["Si", 0.3333, 0.6667, 0.392], ["Si", 0.3333, 0.1667, 0.392], ["Si", 0.5, 0.5, 0.392], ["Si", 0.6667, 0.8333, 0.392], ["Si", 0.5, 1.0, 0.392], ["Si", 0.6667, 0.3333, 0.392], ["Si", 0.8333, 0.6667, 0.392], ["Si", 0.8333, 0.1667, 0.392], ["C", 0.1667, 0.6667, 0.3777], ["C", 0.3333, 0.0, 0.3777], ["C", 0.1667, 0.1667, 0.3777], ["C", 0.3333, 0.5, 0.3777], ["C", 0.5, 0.8333, 0.3777], ["C", 0.5, 0.3333, 0.3777], ["C", 0.6667, 0.6667, 0.3777], ["C", 0.8333, 0.0, 0.3777], ["C", 0.6667, 0.1667, 0.3777], ["C", 0.8333, 0.5, 0.3777], ["C", 0.0, 0.8333, 0.3777], ["C", 0.0, 0.3333, 0.3777], ["H", 0.1667, 0.6667, 0.3535], ["H", 0.3333, 0.0, 0.3535], ["H", 0.1667, 0.1667, 0.3535], ["H", 0.3333, 0.5, 0.3535], ["H", 0.5, 0.8333, 0.3535], ["H", 0.5, 0.3333, 0.3535], ["H", 0.6667, 0.6667, 0.3535], ["H", 0.8333, 0.0, 0.3535], ["H", 0.6667, 0.1667, 0.3535], ["H", 0.8333, 0.5, 0.3535], ["H", 0.0, 0.8333, 0.3535], ["H", 0.0, 0.3333, 0.3535], ["Si", 0.0029, 0.4999, 0.9996], ["Si", 0.1655, 0.8348, 0.0003], ["Si", 0.0011, 0.0023, 0.0006], ["Si", 0.1712, 0.3385, 0.0003], ["Si", 0.3368, 0.6736, 0.0015], ["Si", 0.3372, 0.1678, 0.0008], ["Si", 0.503, 0.501, 0.0016], ["Si", 0.6704, 0.8334, 0.9985], ["Si", 0.5027, 0.001, 0.9988], ["Si", 0.6722, 0.3374, 0.9994], ["Si", 0.8377, 0.6682, 0.9997], ["Si", 0.8389, 0.1671, 0.9981], ["C", 0.1667, 0.6681, 0.0141], ["C", 0.3355, 0.0001, 0.0141], ["C", 0.1704, 0.17, 0.0137], ["C", 0.337, 0.5041, 0.0147], ["C", 0.5052, 0.8376, 0.0141], ["C", 0.504, 0.3343, 0.0145], ["C", 0.6704, 0.667, 0.0139], ["C", 0.8346, 0.0013, 0.0141], ["C", 0.6705, 0.1687, 0.0123], ["C", 0.837, 0.5017, 0.014], ["C", 0.0006, 0.8349, 0.0147], ["C", 0.0026, 0.3341, 0.014], ["Si", 0.1663, 0.6668, 0.0569], ["Si", 0.3338, 0.9998, 0.0568], ["Si", 0.1671, 0.1672, 0.0568], ["Si", 0.3338, 0.5007, 0.0572], ["Si", 0.5014, 0.8346, 0.0567], ["Si", 0.501, 0.3334, 0.0571], ["Si", 0.6676, 0.6671, 0.0567], ["Si", 0.8331, 0.0003, 0.0566], ["Si", 0.6675, 0.1668, 0.0561], ["Si", 0.8339, 0.5003, 0.0568], ["Si", 0.9997, 0.8334, 0.0571], ["Si", 0.0001, 0.3331, 0.0567], ["C", 0.1667, 0.5, 0.0711], ["C", 0.3333, 0.8333, 0.0711], ["C", 0.1667, 1.0, 0.0711], ["C", 0.3333, 0.3333, 0.0711], ["C", 0.5, 0.6667, 0.0711], ["C", 0.5, 0.1667, 0.0711], ["C", 0.6667, 0.5, 0.0711], ["C", 0.8333, 0.8333, 0.0711], ["C", 0.6667, 1.0, 0.0711], ["C", 0.8333, 0.3333, 0.0711], ["C", 0.0, 0.6667, 0.0711], ["C", 0.0, 0.1667, 0.0711], ["Si", 0.1667, 0.5, 0.1139], ["Si", 0.3333, 0.8333, 0.1139], ["Si", 0.1667, 1.0, 0.1139], ["Si", 0.3333, 0.3333, 0.1139], ["Si", 0.5, 0.6667, 0.1139], ["Si", 0.5, 0.1667, 0.1139], ["Si", 0.6667, 0.5, 0.1139], ["Si", 0.8333, 0.8333, 0.1139], ["Si", 0.6667, 1.0, 0.1139], ["Si", 0.8333, 0.3333, 0.1139], ["Si", 0.0, 0.6667, 0.1139], ["Si", 0.0, 0.1667, 0.1139], ["C", 0.1667, 0.6667, 0.1282], ["C", 0.3333, 0.0, 0.1282], ["C", 0.1667, 0.1667, 0.1282], ["C", 0.3333, 0.5, 0.1282], ["C", 0.5, 0.8333, 0.1282], ["C", 0.5, 0.3333, 0.1282], ["C", 0.6667, 0.6667, 0.1282], ["C", 0.8333, 0.0, 0.1282], ["C", 0.6667, 0.1667, 0.1282], ["C", 0.8333, 0.5, 0.1282], ["C", 0.0, 0.8333, 0.1282], ["C", 0.0, 0.3333, 0.1282], ["Si", 0.1667, 0.6667, 0.1708], ["Si", 0.3333, 0.0, 0.1708], ["Si", 0.1667, 0.1667, 0.1708], ["Si", 0.3333, 0.5, 0.1708], ["Si", 0.5, 0.8333, 0.1708], ["Si", 0.5, 0.3333, 0.1708], ["Si", 0.6667, 0.6667, 0.1708], ["Si", 0.8333, 0.0, 0.1708], ["Si", 0.6667, 0.1667, 0.1708], ["Si", 0.8333, 0.5, 0.1708], ["Si", 0.0, 0.8333, 0.1708], ["Si", 0.0, 0.3333, 0.1708], ["C", 1.0, 0.5, 0.185], ["C", 0.1667, 0.8333, 0.185], ["C", 0.0, 0.0, 0.185], ["C", 0.1667, 0.3333, 0.185], ["C", 0.3333, 0.6667, 0.185], ["C", 0.3333, 0.1667, 0.185], ["C", 0.5, 0.5, 0.185], ["C", 0.6667, 0.8333, 0.185], ["C", 0.5, 1.0, 0.185], ["C", 0.6667, 0.3333, 0.185], ["C", 0.8333, 0.6667, 0.185], ["C", 0.8333, 0.1667, 0.185], ["Si", 1.0, 0.5, 0.2278], ["Si", 0.1667, 0.8333, 0.2278], ["Si", 0.0, 0.0, 0.2278], ["Si", 0.1667, 0.3333, 0.2278], ["Si", 0.3333, 0.6667, 0.2278], ["Si", 0.3333, 0.1667, 0.2278], ["Si", 0.5, 0.5, 0.2278], ["Si", 0.6667, 0.8333, 0.2278], ["Si", 0.5, 1.0, 0.2278], ["Si", 0.6667, 0.3333, 0.2278], ["Si", 0.8333, 0.6667, 0.2278], ["Si", 0.8333, 0.1667, 0.2278], ["C", 0.1667, 0.6667, 0.242], ["C", 0.3333, 0.0, 0.242], ["C", 0.1667, 0.1667, 0.242], ["C", 0.3333, 0.5, 0.242], ["C", 0.5, 0.8333, 0.242], ["C", 0.5, 0.3333, 0.242], ["C", 0.6667, 0.6667, 0.242], ["C", 0.8333, 0.0, 0.242], ["C", 0.6667, 0.1667, 0.242], ["C", 0.8333, 0.5, 0.242], ["C", 0.0, 0.8333, 0.242], ["C", 0.0, 0.3333, 0.242], ["H", 0.1667, 0.6667, 0.2662], ["H", 0.3333, 0.0, 0.2662], ["H", 0.1667, 0.1667, 0.2662], ["H", 0.3333, 0.5, 0.2662], ["H", 0.5, 0.8333, 0.2662], ["H", 0.5, 0.3333, 0.2662], ["H", 0.6667, 0.6667, 0.2662], ["H", 0.8333, 0.0, 0.2662], ["H", 0.6667, 0.1667, 0.2662], ["H", 0.8333, 0.5, 0.2662], ["H", 0.0, 0.8333, 0.2662], ["H", 0.0, 0.3333, 0.2662], ["O", 0.3271, 0.9189, 0.7149], ["Zr", 0.6031, 0.7124, 0.8112], ["Zr", 0.2316, 0.1834, 0.8856], ["O", 0.6776, 0.355, 0.9616], ["Zr", 0.6255, 0.4587, 0.7586], ["O", 0.6416, 0.8243, 0.658], ["O", 0.4897, 0.7372, 0.7133], ["O", 0.5337, 0.6787, 0.7655], ["O", 0.0688, 0.765, 0.8295], ["Zr", 0.9442, 0.8498, 0.9326], ["O", 0.5886, 0.5105, 0.7148], ["O", 0.3245, 0.8657, 0.9006], ["O", 0.4932, 0.4948, 0.6595], ["O", 0.3922, 0.2467, 0.8412], ["Zr", 0.3164, 0.3778, 0.816], ["Zr", 0.3608, 0.546, 0.938], ["O", 0.9617, 0.1472, 0.7477], ["Zr", 0.3978, 0.3231, 0.6943], ["O", 0.9717, 0.6871, 0.9041], ["O", 0.0366, 0.809, 0.7149], ["O", 0.8142, 0.1781, 0.6564], ["Zr", 0.2162, 0.6966, 0.8125], ["O", 0.1892, 0.1735, 0.7966], ["Zr", 0.1503, 0.7698, 0.7447], ["O", 0.0367, 0.6238, 0.7811], ["O", 0.0087, 0.5138, 0.6551], ["O", 0.6737, 0.8256, 0.9624], ["O", 0.7935, 0.819, 0.9021], ["O", 0.6378, 0.0232, 0.7078], ["Zr", 0.5708, 0.9961, 0.8111], ["O", 0.14, 0.9667, 0.9113], ["Zr", 0.8677, 0.6329, 0.8112], ["O", 0.0152, 0.9842, 0.6574], ["O", 0.708, 0.9213, 0.7908], ["O", 0.351, 0.9081, 0.8223], ["O", 0.5066, 0.5633, 0.8519], ["Sr", 0.8994, 0.3385, 0.7621], ["O", 0.8549, 0.171, 0.9611], ["O", 0.9187, 0.3344, 0.7062], ["O", 0.7762, 0.664, 0.7751], ["O", 0.2195, 0.3459, 0.8573], ["Zr", 0.1455, 0.8132, 0.8763], ["Zr", 0.6742, 0.687, 0.6863], ["O", 0.4795, 0.6719, 0.903], ["Zr", 0.0139, 0.2986, 0.9296], ["O", 0.9978, 0.9991, 0.964], ["Zr", 0.5022, 0.3355, 0.9337], ["Zr", 0.8611, 0.4997, 0.9302], ["O", 0.5391, 0.8265, 0.8366], ["O", 0.6748, 0.4901, 0.9097], ["O", 0.1812, 0.6167, 0.7198], ["O", 0.2208, 0.4111, 0.7735], ["Zr", 0.3235, 0.9812, 0.9353], ["O", 0.148, 0.3309, 0.6578], ["Zr", 0.1668, 0.2196, 0.7514], ["Sr", 0.9184, 0.0889, 0.6925], ["O", 0.1795, 0.3571, 0.9631], ["Zr", 0.688, 0.6355, 0.8764], ["O", 0.8135, 0.6758, 0.658], ["Zr", 0.6561, 0.8905, 0.7453], ["Zr", 0.4545, 0.1104, 0.7455], ["O", 0.7773, 0.8478, 0.7165], ["Zr", 0.3176, 0.5661, 0.8703], ["O", 0.3216, 0.6667, 0.6585], ["O", 0.053, 0.168, 0.9049], ["O", 0.4857, 0.1929, 0.7017], ["O", 0.4919, 0.4886, 0.9641], ["O", 0.4937, 0.9981, 0.9612], ["O", 0.5245, 0.4638, 0.7998], ["O", 0.3653, 0.3765, 0.9103], ["O", 0.2621, 0.4093, 0.7148], ["O", 0.7516, 0.4195, 0.7943], ["Zr", 0.1102, 0.465, 0.6853], ["O", 0.7811, 0.7467, 0.8353], ["O", 0.3199, 0.171, 0.6572], ["O", 0.6726, 0.3405, 0.6565], ["O", 0.4077, 0.2893, 0.7478], ["O", 0.1913, 0.6527, 0.8592], ["O", 0.1905, 0.489, 0.9098], ["O", 0.4142, 0.1636, 0.9061], ["O", 0.191, 0.1364, 0.7103], ["Zr", 0.3369, 0.5881, 0.7449], ["O", 0.4792, 0.1631, 0.7946], ["O", 0.3396, 0.6813, 0.9647], ["O", 0.3143, 0.5718, 0.8199], ["O", 0.5674, 0.0174, 0.7639], ["O", 0.6763, 0.3075, 0.7398], ["O", 0.6703, 0.172, 0.8364], ["O", 0.2368, 0.9665, 0.7677], ["O", 0.1785, 0.0071, 0.856], ["O", 0.3521, 0.1698, 0.9636], ["O", 0.1601, 0.8432, 0.9633], ["Sr", 0.6356, 0.9286, 0.9207], ["O", 0.5133, 0.02, 0.6555], ["Zr", 0.2708, 0.0483, 0.8136], ["Zr", 0.6979, 0.2293, 0.6897], ["Zr", 0.4365, 0.8562, 0.6851], ["O", 0.1989, 0.8436, 0.6556], ["O", 0.9954, 0.4903, 0.9624], ["O", 0.7506, 0.5056, 0.85], ["Zr", 0.607, 0.3159, 0.829], ["Zr", 0.1573, 0.96, 0.6852], ["O", 0.3119, 0.7376, 0.7701], ["O", 0.8743, 0.3472, 0.9094], ["O", 0.8523, 0.6694, 0.962]]}, "structure_after_r2scan": {"lattice_angstrom": [[9.228, 5.328, 0.0], [-9.228, 5.328, 0.0], [0.0, 0.0, 44.216]], "sites_fractional": [["Si", 0.999, 0.5014, 0.6185], ["Si", 0.1703, 0.8317, 0.618], ["Si", 0.0021, 0.9953, 0.6202], ["Si", 0.1607, 0.3297, 0.6201], ["Si", 0.3295, 0.6646, 0.6204], ["Si", 0.3316, 0.1668, 0.6199], ["Si", 0.4965, 0.4965, 0.6215], ["Si", 0.6608, 0.8308, 0.6205], ["Si", 0.5013, 0.0045, 0.6182], ["Si", 0.6669, 0.3342, 0.6198], ["Si", 0.8304, 0.6666, 0.6205], ["Si", 0.8291, 0.1676, 0.6197], ["C", 0.1668, 0.6651, 0.6045], ["C", 0.3337, 0.0023, 0.6049], ["C", 0.1642, 0.1653, 0.6059], ["C", 0.3308, 0.4978, 0.607], ["C", 0.4967, 0.8327, 0.6059], ["C", 0.4988, 0.3331, 0.6063], ["C", 0.6625, 0.665, 0.6064], ["C", 0.8326, 0.9981, 0.6077], ["C", 0.6661, 0.1686, 0.6044], ["C", 0.8319, 0.5015, 0.6059], ["C", 0.9998, 0.8299, 0.6057], ["C", 0.9972, 0.3325, 0.6053], ["Si", 0.167, 0.6663, 0.5624], ["Si", 0.3337, 0.0009, 0.5626], ["Si", 0.1661, 0.1664, 0.5631], ["Si", 0.333, 0.4996, 0.5635], ["Si", 0.4991, 0.8327, 0.563], ["Si", 0.4997, 0.3333, 0.5633], ["Si", 0.6655, 0.666, 0.5634], ["Si", 0.8333, 0.9995, 0.5636], ["Si", 0.6667, 0.1674, 0.5624], ["Si", 0.833, 0.5004, 0.563], ["Si", 0.9996, 0.8324, 0.5629], ["Si", 0.9994, 0.333, 0.5628], ["C", 0.1667, 0.5, 0.5487], ["C", 0.3333, 0.8333, 0.5487], ["C", 0.1667, 1.0, 0.5487], ["C", 0.3333, 0.3333, 0.5487], ["C", 0.5, 0.6667, 0.5487], ["C", 0.5, 0.1667, 0.5487], ["C", 0.6667, 0.5, 0.5487], ["C", 0.8333, 0.8333, 0.5487], ["C", 0.6667, 1.0, 0.5487], ["C", 0.8333, 0.3333, 0.5487], ["C", 0.0, 0.6667, 0.5487], ["C", 0.0, 0.1667, 0.5487], ["Si", 0.1667, 0.5, 0.5059], ["Si", 0.3333, 0.8333, 0.5059], ["Si", 0.1667, 1.0, 0.5059], ["Si", 0.3333, 0.3333, 0.5059], ["Si", 0.5, 0.6667, 0.5059], ["Si", 0.5, 0.1667, 0.5059], ["Si", 0.6667, 0.5, 0.5059], ["Si", 0.8333, 0.8333, 0.5059], ["Si", 0.6667, 1.0, 0.5059], ["Si", 0.8333, 0.3333, 0.5059], ["Si", 0.0, 0.6667, 0.5059], ["Si", 0.0, 0.1667, 0.5059], ["C", 0.1667, 0.6667, 0.4916], ["C", 0.3333, 0.0, 0.4916], ["C", 0.1667, 0.1667, 0.4916], ["C", 0.3333, 0.5, 0.4916], ["C", 0.5, 0.8333, 0.4916], ["C", 0.5, 0.3333, 0.4916], ["C", 0.6667, 0.6667, 0.4916], ["C", 0.8333, 0.0, 0.4916], ["C", 0.6667, 0.1667, 0.4916], ["C", 0.8333, 0.5, 0.4916], ["C", 0.0, 0.8333, 0.4916], ["C", 0.0, 0.3333, 0.4916], ["Si", 0.1667, 0.6667, 0.4489], ["Si", 0.3333, 0.0, 0.4489], ["Si", 0.1667, 0.1667, 0.4489], ["Si", 0.3333, 0.5, 0.4489], ["Si", 0.5, 0.8333, 0.4489], ["Si", 0.5, 0.3333, 0.4489], ["Si", 0.6667, 0.6667, 0.4489], ["Si", 0.8333, 0.0, 0.4489], ["Si", 0.6667, 0.1667, 0.4489], ["Si", 0.8333, 0.5, 0.4489], ["Si", 0.0, 0.8333, 0.4489], ["Si", 0.0, 0.3333, 0.4489], ["C", 1.0, 0.5, 0.4348], ["C", 0.1667, 0.8333, 0.4348], ["C", 0.0, 0.0, 0.4348], ["C", 0.1667, 0.3333, 0.4348], ["C", 0.3333, 0.6667, 0.4348], ["C", 0.3333, 0.1667, 0.4348], ["C", 0.5, 0.5, 0.4348], ["C", 0.6667, 0.8333, 0.4348], ["C", 0.5, 1.0, 0.4348], ["C", 0.6667, 0.3333, 0.4348], ["C", 0.8333, 0.6667, 0.4348], ["C", 0.8333, 0.1667, 0.4348], ["Si", 1.0, 0.5, 0.392], ["Si", 0.1667, 0.8333, 0.392], ["Si", 0.0, 0.0, 0.392], ["Si", 0.1667, 0.3333, 0.392], ["Si", 0.3333, 0.6667, 0.392], ["Si", 0.3333, 0.1667, 0.392], ["Si", 0.5, 0.5, 0.392], ["Si", 0.6667, 0.8333, 0.392], ["Si", 0.5, 1.0, 0.392], ["Si", 0.6667, 0.3333, 0.392], ["Si", 0.8333, 0.6667, 0.392], ["Si", 0.8333, 0.1667, 0.392], ["C", 0.1667, 0.6667, 0.3777], ["C", 0.3333, 0.0, 0.3777], ["C", 0.1667, 0.1667, 0.3777], ["C", 0.3333, 0.5, 0.3777], ["C", 0.5, 0.8333, 0.3777], ["C", 0.5, 0.3333, 0.3777], ["C", 0.6667, 0.6667, 0.3777], ["C", 0.8333, 0.0, 0.3777], ["C", 0.6667, 0.1667, 0.3777], ["C", 0.8333, 0.5, 0.3777], ["C", 0.0, 0.8333, 0.3777], ["C", 0.0, 0.3333, 0.3777], ["H", 0.1667, 0.6667, 0.3535], ["H", 0.3333, 0.0, 0.3535], ["H", 0.1667, 0.1667, 0.3535], ["H", 0.3333, 0.5, 0.3535], ["H", 0.5, 0.8333, 0.3535], ["H", 0.5, 0.3333, 0.3535], ["H", 0.6667, 0.6667, 0.3535], ["H", 0.8333, 0.0, 0.3535], ["H", 0.6667, 0.1667, 0.3535], ["H", 0.8333, 0.5, 0.3535], ["H", 0.0, 0.8333, 0.3535], ["H", 0.0, 0.3333, 0.3535], ["Si", 0.0014, 0.4981, 0.9998], ["Si", 0.1636, 0.8328, 0.0006], ["Si", 0.9996, 0.0007, 0.0007], ["Si", 0.1677, 0.3352, 0.0007], ["Si", 0.3352, 0.6724, 0.0015], ["Si", 0.3356, 0.166, 0.0008], ["Si", 0.5009, 0.4994, 0.0013], ["Si", 0.6698, 0.8325, 0.9984], ["Si", 0.5015, 0.9991, 0.9989], ["Si", 0.6703, 0.3358, 0.9995], ["Si", 0.836, 0.6663, 0.9996], ["Si", 0.8366, 0.1649, 0.9985], ["C", 0.1654, 0.6668, 0.0142], ["C", 0.3341, 0.9986, 0.0141], ["C", 0.1689, 0.1681, 0.0137], ["C", 0.3349, 0.5023, 0.0145], ["C", 0.5042, 0.8359, 0.0141], ["C", 0.5024, 0.3332, 0.0143], ["C", 0.6686, 0.6653, 0.0136], ["C", 0.8336, 0.9998, 0.0142], ["C", 0.6688, 0.1674, 0.0123], ["C", 0.8356, 0.5003, 0.0139], ["C", 0.999, 0.8334, 0.0146], ["C", 0.0006, 0.3324, 0.0142], ["Si", 0.166, 0.6665, 0.0569], ["Si", 0.3335, 0.9994, 0.0568], ["Si", 0.1668, 0.1668, 0.0568], ["Si", 0.3335, 0.5004, 0.0571], ["Si", 0.5013, 0.8343, 0.0567], ["Si", 0.5007, 0.3333, 0.057], ["Si", 0.6673, 0.6667, 0.0566], ["Si", 0.8329, 0.9999, 0.0566], ["Si", 0.6671, 0.1665, 0.0561], ["Si", 0.8336, 0.5, 0.0567], ["Si", 0.9993, 0.833, 0.057], ["Si", 0.9997, 0.3328, 0.0568], ["C", 0.1667, 0.5, 0.0711], ["C", 0.3333, 0.8333, 0.0711], ["C", 0.1667, 1.0, 0.0711], ["C", 0.3333, 0.3333, 0.0711], ["C", 0.5, 0.6667, 0.0711], ["C", 0.5, 0.1667, 0.0711], ["C", 0.6667, 0.5, 0.0711], ["C", 0.8333, 0.8333, 0.0711], ["C", 0.6667, 1.0, 0.0711], ["C", 0.8333, 0.3333, 0.0711], ["C", 0.0, 0.6667, 0.0711], ["C", 0.0, 0.1667, 0.0711], ["Si", 0.1667, 0.5, 0.1139], ["Si", 0.3333, 0.8333, 0.1139], ["Si", 0.1667, 1.0, 0.1139], ["Si", 0.3333, 0.3333, 0.1139], ["Si", 0.5, 0.6667, 0.1139], ["Si", 0.5, 0.1667, 0.1139], ["Si", 0.6667, 0.5, 0.1139], ["Si", 0.8333, 0.8333, 0.1139], ["Si", 0.6667, 1.0, 0.1139], ["Si", 0.8333, 0.3333, 0.1139], ["Si", 0.0, 0.6667, 0.1139], ["Si", 0.0, 0.1667, 0.1139], ["C", 0.1667, 0.6667, 0.1282], ["C", 0.3333, 0.0, 0.1282], ["C", 0.1667, 0.1667, 0.1282], ["C", 0.3333, 0.5, 0.1282], ["C", 0.5, 0.8333, 0.1282], ["C", 0.5, 0.3333, 0.1282], ["C", 0.6667, 0.6667, 0.1282], ["C", 0.8333, 0.0, 0.1282], ["C", 0.6667, 0.1667, 0.1282], ["C", 0.8333, 0.5, 0.1282], ["C", 0.0, 0.8333, 0.1282], ["C", 0.0, 0.3333, 0.1282], ["Si", 0.1667, 0.6667, 0.1708], ["Si", 0.3333, 0.0, 0.1708], ["Si", 0.1667, 0.1667, 0.1708], ["Si", 0.3333, 0.5, 0.1708], ["Si", 0.5, 0.8333, 0.1708], ["Si", 0.5, 0.3333, 0.1708], ["Si", 0.6667, 0.6667, 0.1708], ["Si", 0.8333, 0.0, 0.1708], ["Si", 0.6667, 0.1667, 0.1708], ["Si", 0.8333, 0.5, 0.1708], ["Si", 0.0, 0.8333, 0.1708], ["Si", 0.0, 0.3333, 0.1708], ["C", 1.0, 0.5, 0.185], ["C", 0.1667, 0.8333, 0.185], ["C", 0.0, 0.0, 0.185], ["C", 0.1667, 0.3333, 0.185], ["C", 0.3333, 0.6667, 0.185], ["C", 0.3333, 0.1667, 0.185], ["C", 0.5, 0.5, 0.185], ["C", 0.6667, 0.8333, 0.185], ["C", 0.5, 1.0, 0.185], ["C", 0.6667, 0.3333, 0.185], ["C", 0.8333, 0.6667, 0.185], ["C", 0.8333, 0.1667, 0.185], ["Si", 1.0, 0.5, 0.2278], ["Si", 0.1667, 0.8333, 0.2278], ["Si", 0.0, 0.0, 0.2278], ["Si", 0.1667, 0.3333, 0.2278], ["Si", 0.3333, 0.6667, 0.2278], ["Si", 0.3333, 0.1667, 0.2278], ["Si", 0.5, 0.5, 0.2278], ["Si", 0.6667, 0.8333, 0.2278], ["Si", 0.5, 1.0, 0.2278], ["Si", 0.6667, 0.3333, 0.2278], ["Si", 0.8333, 0.6667, 0.2278], ["Si", 0.8333, 0.1667, 0.2278], ["C", 0.1667, 0.6667, 0.242], ["C", 0.3333, 0.0, 0.242], ["C", 0.1667, 0.1667, 0.242], ["C", 0.3333, 0.5, 0.242], ["C", 0.5, 0.8333, 0.242], ["C", 0.5, 0.3333, 0.242], ["C", 0.6667, 0.6667, 0.242], ["C", 0.8333, 0.0, 0.242], ["C", 0.6667, 0.1667, 0.242], ["C", 0.8333, 0.5, 0.242], ["C", 0.0, 0.8333, 0.242], ["C", 0.0, 0.3333, 0.242], ["H", 0.1667, 0.6667, 0.2662], ["H", 0.3333, 0.0, 0.2662], ["H", 0.1667, 0.1667, 0.2662], ["H", 0.3333, 0.5, 0.2662], ["H", 0.5, 0.8333, 0.2662], ["H", 0.5, 0.3333, 0.2662], ["H", 0.6667, 0.6667, 0.2662], ["H", 0.8333, 0.0, 0.2662], ["H", 0.6667, 0.1667, 0.2662], ["H", 0.8333, 0.5, 0.2662], ["H", 0.0, 0.8333, 0.2662], ["H", 0.0, 0.3333, 0.2662], ["O", 0.3431, 0.9036, 0.7152], ["Zr", 0.6095, 0.7018, 0.813], ["Zr", 0.2288, 0.1702, 0.8861], ["O", 0.6745, 0.3528, 0.9617], ["Zr", 0.6384, 0.4485, 0.7579], ["O", 0.6395, 0.8181, 0.6581], ["O", 0.5037, 0.7244, 0.7133], ["O", 0.5483, 0.6656, 0.7661], ["O", 0.0849, 0.757, 0.8289], ["Zr", 0.9418, 0.8467, 0.9332], ["O", 0.5999, 0.4999, 0.714], ["O", 0.3261, 0.862, 0.9015], ["O", 0.4963, 0.4904, 0.6594], ["O", 0.4082, 0.2349, 0.8401], ["Zr", 0.3322, 0.3648, 0.8158], ["Zr", 0.3457, 0.5358, 0.9391], ["O", 0.9754, 0.1433, 0.7477], ["Zr", 0.4081, 0.3137, 0.6941], ["O", 0.9609, 0.6754, 0.9018], ["O", 0.0513, 0.7989, 0.7153], ["O", 0.8162, 0.1719, 0.6562], ["Zr", 0.2322, 0.6859, 0.813], ["O", 0.2038, 0.1609, 0.7962], ["Zr", 0.1674, 0.7614, 0.7446], ["O", 0.0539, 0.6114, 0.7812], ["O", 0.011, 0.5104, 0.6552], ["O", 0.6759, 0.8264, 0.9623], ["O", 0.7914, 0.8078, 0.9018], ["O", 0.6515, 0.0175, 0.7071], ["Zr", 0.5873, 0.9897, 0.8107], ["O", 0.136, 0.9534, 0.9108], ["Zr", 0.8845, 0.6228, 0.8087], ["O", 0.0176, 0.9819, 0.6574], ["O", 0.7198, 0.9079, 0.7911], ["O", 0.3666, 0.8979, 0.8216], ["O", 0.5305, 0.5612, 0.8558], ["Sr", 0.9151, 0.3348, 0.7607], ["O", 0.8509, 0.1666, 0.9616], ["O", 0.927, 0.3291, 0.7053], ["O", 0.7989, 0.6496, 0.7712], ["O", 0.2274, 0.3283, 0.856], ["Zr", 0.1495, 0.8023, 0.8764], ["Zr", 0.6775, 0.6791, 0.6864], ["O", 0.4581, 0.6667, 0.9051], ["Zr", 0.0065, 0.2827, 0.9295], ["O", 0.998, 0.998, 0.9638], ["Zr", 0.499, 0.3336, 0.9337], ["Zr", 0.8581, 0.4904, 0.9306], ["O", 0.5571, 0.8244, 0.8377], ["O", 0.6733, 0.4738, 0.9084], ["O", 0.189, 0.5995, 0.7215], ["O", 0.2395, 0.4022, 0.7744], ["Zr", 0.3208, 0.9763, 0.9364], ["O", 0.149, 0.3271, 0.6574], ["Zr", 0.18, 0.2104, 0.7515], ["Sr", 0.9267, 0.0893, 0.6928], ["O", 0.1713, 0.3484, 0.9633], ["Zr", 0.7226, 0.63, 0.8751], ["O", 0.8172, 0.6735, 0.6576], ["Zr", 0.6688, 0.8776, 0.7461], ["Zr", 0.4664, 0.098, 0.7454], ["O", 0.7896, 0.8427, 0.7156], ["Zr", 0.3237, 0.5474, 0.8714], ["O", 0.3239, 0.665, 0.6584], ["O", 0.0479, 0.1513, 0.9049], ["O", 0.4902, 0.1784, 0.7015], ["O", 0.4867, 0.4852, 0.9636], ["O", 0.4922, 0.9952, 0.9614], ["O", 0.5437, 0.4571, 0.8009], ["O", 0.3605, 0.3713, 0.9097], ["O", 0.2747, 0.3976, 0.715], ["O", 0.765, 0.4077, 0.7929], ["Zr", 0.1173, 0.464, 0.6844], ["O", 0.797, 0.7357, 0.8326], ["O", 0.3231, 0.1657, 0.6571], ["O", 0.673, 0.3357, 0.6567], ["O", 0.4201, 0.2782, 0.748], ["O", 0.2055, 0.6438, 0.8596], ["O", 0.1787, 0.4683, 0.9092], ["O", 0.4086, 0.1571, 0.907], ["O", 0.2008, 0.1263, 0.7107], ["Zr", 0.3504, 0.5756, 0.7451], ["O", 0.4967, 0.151, 0.7943], ["O", 0.335, 0.6795, 0.9647], ["O", 0.3403, 0.5653, 0.8213], ["O", 0.5815, 0.0048, 0.7631], ["O", 0.6876, 0.2974, 0.7385], ["O", 0.6872, 0.1644, 0.836], ["O", 0.254, 0.9572, 0.7675], ["O", 0.1902, 0.998, 0.8561], ["O", 0.3495, 0.1661, 0.9635], ["O", 0.1549, 0.8388, 0.9634], ["Sr", 0.6221, 0.9145, 0.92], ["O", 0.5131, 0.0134, 0.6553], ["Zr", 0.2863, 0.0378, 0.8138], ["Zr", 0.7046, 0.2247, 0.6891], ["Zr", 0.4603, 0.853, 0.6848], ["O", 0.1922, 0.8366, 0.6545], ["O", 0.9943, 0.4881, 0.9626], ["O", 0.7765, 0.4968, 0.8482], ["Zr", 0.6239, 0.3079, 0.8283], ["Zr", 0.1567, 0.9501, 0.6846], ["O", 0.3282, 0.7255, 0.7707], ["O", 0.8676, 0.3351, 0.9101], ["O", 0.8504, 0.6661, 0.9618]]}, "definitions": "The barrier for holes is the channel's valence edge less the insulator's, and that for electrons is the insulator's conduction edge less the channel's. By our own rule, the glass's valence edge passes over one filled level for every 20 anions, which in oxides usually puts it 0.2 to 0.7 eV under the highest, and with nitrogen can put it further. Its conduction edge passes over up to as many empty levels that are spread over fewer than ten atoms.", "run_times": ["r²SCAN and HSE06 on the channel's crystal (8 atoms): 8 s on 16 vCPUs (Intel Xeon).", "melt, quench and vibrations of the glass with PET-MAD, 6 runs (99 atoms): 1,407 to 3,397 s each on 4 vCPUs (AMD EPYC).", "r²SCAN relaxation of the glass in the DFT code, 6 runs (99 atoms): 95 to 653 s each on 16 vCPUs (AMD EPYC, Intel Xeon).", "levels of the glass in the DFT code, once with HSE06 and twice with dielectric-dependent PBE0, 6 runs (99 atoms): 239 to 383 s each on 16 vCPUs (AMD EPYC, Intel Xeon).", "melt and quench of the insulator on the channel with PET-MAD, 10 runs (273 atoms): 1,132 to 1,866 s each on 16 vCPUs (AMD EPYC).", "r²SCAN relaxation of the stack in the DFT code, 10 runs (369 atoms): 222 to 398 s each on 16 vCPUs (AMD EPYC, Intel Xeon)."]}